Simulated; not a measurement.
{"material": "amorphous Mg₀.₈Nb₀.₂O₁.₁₁N₀.₁₂ on monolayer MoTe₂", "family": "amorphous insulators on monolayer channels", "design": {"channel": "MoTe2", "host": "Mg", "guest": "Nb", "share": 0.2, "nitrogen": 0.1}, "what": "one periodic stack of amorphous Mg₀.₈Nb₀.₂O₁.₁₁N₀.₁₂ and monolayer MoTe₂, with two interfaces", "formula": "Mg60Mo12Nb15H8N9O88Te24", "method": "A stack is periodic, with one perfect trigonal prismatic sheet of 12 formula units between the two faces of a film of the insulator. The film was melted and quenched alone by the learned potential PET-MAD, with every mass set to 25 u, and four hydrogens on each face, which extra anions balance (two H₂O in an oxide). Restraints kept it within 21 Å, the anions apart, and each hydrogen on an anion near its face. That potential, with D3's dispersion, laid the sheet on the film and set the stack's height. Then r²SCAN+rVV10 relaxed its atoms for up to about eight steps at Γ, and r²SCAN at one other k-point lined up the sheet and the film's middle by the potentials at their atoms. The insulator's edges are medians over 6 cells of the glass alone, which PET-MAD quenched and r²SCAN relaxed. They are from PBE0 with 1/ε∞ of exact exchange, in one snapshot of PET-MAD's zero-point and 300 K vibrations. The sheet is cut from the 2H crystal, as r²SCAN+rVV10 relaxes that. Its edges are the free sheet's in HSE06, each moved as spin–orbit coupling moves r²SCAN's. The code is our DFT code, but for the crystal, the spin–orbit shifts and the glass's ε∞, which are VASP's.", "check_against_measurements": {"summary": "This method failed its check, against 20 barriers for holes by photoemission on MoS₂ and WS₂ of one or more layers. A change of insulator was 1.31 eV off (root mean square), where 0.5 was allowed and predicting no change gives 1.28. The values were 1.0 eV off, and the worst, one each of TiO₂ and ZnO, 2.5 eV. Three changes of channel on silica were 0.95 eV off, against 0.57. Six conduction edges by internal photoemission were from 0.4 eV too low to 1.4 eV too high. These figures are from before hydrogen was tethered to the anions in the melt. The channel's gap, which the barrier for electrons subtracts, is unchecked, as are the density, the permittivity and the bonds.", "properties": {}}, "caveats": ["The barriers rest on the dipoles of the film's faces, which the potential and the assumed amount of hydrogen set, and the standard errors leave that out. The potential feels no long-range field, and nothing keeps a film unpolarised. So a stack's barriers are for the film's middle, between faces whose own can differ by 2 eV. An insulator that is grown on a sheet may meet it quite differently, and its screening of the sheet's gap isn't included.", "A stack has a gap if r²SCAN gives it over 0.3 eV at its one k-point. The others are averaged in, and the mean is unsound if they are the majority.", "By our own rule, a cell is partly crystallised if its cations' strongest Bragg peak is over half a perfect crystal's. Glassy ones have 0.15 to 0.4 of it, and some lie between.", "The hybrid's gaps of these glasses can miss those of real films by about 2 eV either way. Silica's is 9.9 eV against a measured 8.9 (Afanas'ev and Stesmans, 2000).", "The quick quench leaves defects in some films, such as molecules of water, or silicon with under four anions."], "this_stack": {"electron_barrier_ev": 2.43, "hole_barrier_ev": 1.608, "r2scan_gap_at_one_k_point_ev": 1.327}, "mean_of_all_stacks": {"electron_barrier_ev": 2.104, "hole_barrier_ev": 1.933, "percent_with_a_gap": 100.0}, "partly_crystallised": false, "strongest_bragg_peak_of_the_cations": 0.344, "closest_pair_across_without_hydrogen": {"atoms": "Te–Mg", "angstrom": 3.17}, "hydrogens_on_no_anion": 0, "oxygens_with_two_or_more_hydrogens": 1, "quench_ps": 15.3, "structure_from_learned_potential": {"lattice_angstrom": [[12.271, 0.0, 0.0], [-6.135, 10.627, 0.0], [0.0, 0.0, 25.913]], "sites_fractional": [["Mo", 0.1601, 0.6642, 0.0803], ["Te", 0.8263, 0.3307, 0.0104], ["Te", 0.8276, 0.3306, 0.1488], ["Mo", 0.3273, 0.9987, 0.0802], ["Te", 0.9939, 0.663, 0.01], ["Te", 0.9933, 0.6643, 0.149], ["Mo", 0.1597, 0.1629, 0.0797], ["Te", 0.8263, 0.8312, 0.0093], ["Te", 0.8263, 0.8308, 0.1479], ["Mo", 0.3258, 0.4985, 0.0795], ["Te", 0.9947, 0.1648, 0.0105], ["Te", 0.9935, 0.1642, 0.149], ["Mo", 0.4952, 0.8324, 0.0799], ["Te", 0.1595, 0.4984, 0.01], ["Te", 0.1598, 0.4974, 0.1491], ["Mo", 0.4942, 0.3319, 0.0791], ["Te", 0.1605, 0.9971, 0.01], ["Te", 0.1562, 0.9924, 0.1478], ["Mo", 0.6603, 0.6649, 0.0789], ["Te", 0.3263, 0.3302, 0.0109], ["Te", 0.3271, 0.3325, 0.1479], ["Mo", 0.8267, 0.998, 0.0792], ["Te", 0.4929, 0.6647, 0.0101], ["Te", 0.494, 0.6647, 0.1483], ["Mo", 0.66, 0.1645, 0.0798], ["Te", 0.326, 0.8313, 0.0117], ["Te", 0.3293, 0.8318, 0.1493], ["Mo", 0.827, 0.4976, 0.0795], ["Te", 0.4935, 0.1641, 0.0105], ["Te", 0.4941, 0.1671, 0.149], ["Mo", 0.9918, 0.829, 0.0785], ["Te", 0.6609, 0.4977, 0.0097], ["Te", 0.6593, 0.4987, 0.1483], ["Mo", 0.9941, 0.3315, 0.0795], ["Te", 0.6603, 0.9986, 0.01], ["Te", 0.6613, 0.9988, 0.1491], ["Mg", 0.0529, 0.2094, 0.8889], ["O", 0.2039, 0.848, 0.721], ["O", 0.8316, 0.2478, 0.2993], ["N", 0.6129, 0.7968, 0.4057], ["O", 0.4526, 0.8241, 0.8943], ["O", 0.3312, 0.8724, 0.3619], ["O", 0.1154, 0.2889, 0.2935], ["O", 0.2, 0.0588, 0.8027], ["Mg", 0.6512, 0.6503, 0.3858], ["O", 0.6978, 0.5233, 0.3691], ["Mg", 0.0831, 0.653, 0.58], ["Nb", 0.8711, 0.9042, 0.6972], ["Mg", 0.9046, 0.349, 0.422], ["O", 0.3615, 0.1546, 0.5441], ["O", 0.7389, 0.7654, 0.7327], ["O", 0.2204, 0.8133, 0.2741], ["O", 0.9268, 0.2661, 0.8985], ["O", 0.165, 0.5475, 0.5532], ["Mg", 0.6506, 0.4174, 0.8095], ["O", 0.4982, 0.64, 0.8734], ["Mg", 0.9487, 0.1892, 0.3325], ["N", 0.2712, 0.134, 0.2605], ["Mg", 0.6679, 0.8514, 0.3267], ["Mg", 0.6407, 0.1596, 0.4418], ["O", 0.579, 0.0857, 0.7268], ["O", 0.494, 0.8842, 0.5673], ["Mg", 0.56, 0.2381, 0.6965], ["Mg", 0.556, 0.0598, 0.5905], ["O", 0.7681, 0.0011, 0.7141], ["Mg", 0.8064, 0.1649, 0.5159], ["O", 0.4468, 0.0884, 0.6402], ["O", 0.0437, 0.6169, 0.66], ["O", 0.4153, 0.6147, 0.5998], ["O", 0.5837, 0.1237, 0.5172], ["Mg", 0.9283, 0.5058, 0.7738], ["Mg", 0.8541, 0.729, 0.7931], ["Mg", 0.8027, 0.3057, 0.6152], ["O", 0.6809, 0.5867, 0.6459], ["O", 0.1, 0.0495, 0.5384], ["O", 0.3476, 0.3856, 0.5165], ["Mg", 0.9381, 0.0192, 0.5125], ["N", 0.35, 0.7315, 0.4887], ["Mg", 0.3933, 0.3482, 0.7098], ["O", 0.386, 0.9681, 0.8015], ["O", 0.2851, 0.6405, 0.3554], ["N", 0.9495, 0.0554, 0.6389], ["Mg", 0.9577, 0.774, 0.4995], ["O", 0.5432, 0.8961, 0.3114], ["Mg", 0.182, 0.5599, 0.4774], ["Nb", 0.7248, 0.9667, 0.428], ["Nb", 0.3426, 0.5907, 0.7397], ["Mg", 0.4294, 0.8333, 0.8179], ["O", 0.9024, 0.9956, 0.4375], ["Mg", 0.1675, 0.9403, 0.2697], ["Mg", 0.0434, 0.3661, 0.5574], ["Nb", 0.0227, 0.9849, 0.8315], ["O", 0.7227, 0.3464, 0.4563], ["O", 0.5253, 0.3569, 0.2901], ["O", 0.6345, 0.6745, 0.3045], ["Mg", 0.6028, 0.4246, 0.6086], ["O", 0.6769, 0.5969, 0.8097], ["Nb", 0.3456, 0.1561, 0.615], ["Nb", 0.357, 0.3645, 0.4412], ["O", 0.6053, 0.8823, 0.8003], ["N", 0.8083, 0.488, 0.2661], ["Mg", 0.4592, 0.9383, 0.4941], ["O", 0.8185, 0.4198, 0.8345], ["O", 0.8507, 0.3324, 0.5433], ["Mg", 0.5624, 0.6584, 0.6457], ["O", 0.188, 0.0509, 0.6447], ["Mg", 0.1826, 0.0844, 0.7219], ["Mg", 0.6526, 0.0965, 0.3229], ["Mg", 0.637, 0.5494, 0.491], ["O", 0.0007, 0.2149, 0.5102], ["O", 0.043, 0.0996, 0.3613], ["O", 0.8005, 0.1671, 0.44], ["O", 0.6817, 0.8337, 0.6239], ["Nb", 0.1839, 0.7091, 0.3372], ["Mg", 0.3998, 0.0413, 0.3952], ["Nb", 0.3541, 0.7154, 0.5643], ["O", 0.942, 0.8173, 0.6528], ["Mg", 0.4564, 0.8216, 0.3824], ["Mg", 0.585, 0.9165, 0.7273], ["Nb", 0.7027, 0.8228, 0.5494], ["O", 0.3056, 0.3544, 0.3703], ["Nb", 0.8381, 0.4692, 0.5081], ["O", 0.5018, 0.0869, 0.2738], ["Mg", 0.7715, 0.4779, 0.6933], ["N", 0.7428, 0.9713, 0.5119], ["O", 0.5212, 0.5333, 0.4351], ["Mg", 0.2311, 0.7194, 0.6803], ["O", 0.8871, 0.625, 0.7431], ["O", 0.3319, 0.9819, 0.4628], ["O", 0.074, 0.9043, 0.4431], ["O", 0.2176, 0.3688, 0.8907], ["Mg", 0.1949, 0.8908, 0.7944], ["O", 0.8871, 0.5725, 0.5695], ["O", 0.1888, 0.2479, 0.7054], ["O", 0.5773, 0.1789, 0.372], ["O", 0.644, 0.4267, 0.5361], ["O", 0.331, 0.6525, 0.8061], ["Mg", 0.3812, 0.1453, 0.8031], ["O", 0.0801, 0.6979, 0.3918], ["O", 0.843, 0.775, 0.3819], ["O", 0.0279, 0.412, 0.8014], ["O", 0.2773, 0.4894, 0.442], ["Mg", 0.0164, 0.4471, 0.6827], ["O", 0.0612, 0.9, 0.327], ["O", 0.0262, 0.8266, 0.8259], ["O", 0.5602, 0.9755, 0.4285], ["Nb", 0.4334, 0.1871, 0.2965], ["Mg", 0.1852, 0.8135, 0.4559], ["O", 0.9802, 0.2559, 0.7152], ["O", 0.977, 0.3278, 0.6267], ["O", 0.3752, 0.1645, 0.7261], ["O", 0.4149, 0.7679, 0.7132], ["O", 0.2629, 0.7619, 0.6081], ["O", 0.5872, 0.6711, 0.5183], ["Mg", 0.8727, 0.6137, 0.3952], ["Mg", 0.8323, 0.6842, 0.6039], ["O", 0.1676, 0.3086, 0.5966], ["O", 0.8511, 0.3804, 0.7184], ["O", 0.0997, 0.7622, 0.5211], ["O", 0.9854, 0.4948, 0.4715], ["Mg", 0.2087, 0.4459, 0.3693], ["O", 0.0004, 0.1451, 0.8159], ["Mg", 0.6735, 0.5217, 0.2966], ["O", 0.0314, 0.3229, 0.3882], ["Mg", 0.3472, 0.4325, 0.5878], ["O", 0.767, 0.1604, 0.8019], ["Mg", 0.0338, 0.9604, 0.6017], ["O", 0.7766, 0.0266, 0.3538], ["O", 0.3315, 0.1279, 0.3543], ["Mg", 0.6382, 0.5808, 0.7326], ["O", 0.0713, 0.5504, 0.2986], ["N", 0.9933, 0.9656, 0.7446], ["O", 0.2921, 0.4324, 0.7784], ["Mg", 0.8017, 0.0125, 0.7952], ["Mg", 0.3836, 0.9981, 0.7138], ["Nb", 0.0568, 0.2264, 0.6555], ["O", 0.5997, 0.4052, 0.7331], ["O", 0.197, 0.5397, 0.7033], ["O", 0.8357, 0.8807, 0.8301], ["O", 0.6819, 0.3449, 0.6425], ["O", 0.7134, 0.1292, 0.6279], ["N", 0.4161, 0.3303, 0.6307], ["Mg", 0.6475, 0.7454, 0.823], ["Mg", 0.6199, 0.354, 0.396], ["O", 0.0615, 0.0531, 0.8962], ["O", 0.8242, 0.6093, 0.4698], ["Nb", 0.9935, 0.9286, 0.3853], ["N", 0.8579, 0.8241, 0.5488], ["Nb", 0.8975, 0.425, 0.3034], ["O", 0.5486, 0.2406, 0.8256], ["Mg", 0.5803, 0.1097, 0.8023], ["O", 0.4713, 0.56, 0.7091], ["Mg", 0.5302, 0.2552, 0.5084], ["Mg", 0.7679, 0.0158, 0.6355], ["O", 0.4685, 0.2946, 0.443], ["Mg", 0.2244, 0.0532, 0.4877], ["Nb", 0.8834, 0.3092, 0.8381], ["Mg", 0.4054, 0.9066, 0.2842], ["Mg", 0.3253, 0.5123, 0.8473], ["Mg", 0.0374, 0.1925, 0.4318], ["Mg", 0.7856, 0.1886, 0.7169], ["O", 0.8669, 0.4481, 0.37], ["Mg", 0.0239, 0.7463, 0.6965], ["Mg", 0.1082, 0.293, 0.7685], ["Mg", 0.1722, 0.2322, 0.5283], ["Mg", 0.2067, 0.2042, 0.3265], ["Mg", 0.4539, 0.6412, 0.4616], ["O", 0.2011, 0.199, 0.4545], ["H", 0.8138, 0.4912, 0.227], ["H", 0.2695, 0.1715, 0.2258], ["H", 0.1251, 0.3152, 0.2583], ["H", 0.5509, 0.6396, 0.2906], ["H", 0.2597, 0.3702, 0.9224], ["H", 0.4039, 0.8197, 0.9244], ["H", 0.5331, 0.6098, 0.8992], ["H", 0.4726, 0.7545, 0.8962]]}, "structure_after_r2scan": {"lattice_angstrom": [[12.271, 0.0, 0.0], [-6.135, 10.627, 0.0], [0.0, 0.0, 25.913]], "sites_fractional": [["Mo", 0.1704, 0.68, 0.0814], ["Te", 0.8404, 0.3513, 0.0123], ["Te", 0.8418, 0.3507, 0.1487], ["Mo", 0.3404, 0.0219, 0.0812], ["Te", 0.0072, 0.6823, 0.0103], ["Te", 0.0069, 0.6849, 0.1505], ["Mo", 0.1708, 0.1786, 0.0806], ["Te", 0.8404, 0.8507, 0.0106], ["Te", 0.8403, 0.8503, 0.148], ["Mo", 0.3392, 0.5216, 0.0803], ["Te", 0.009, 0.1848, 0.0114], ["Te", 0.0071, 0.1835, 0.1502], ["Mo", 0.5132, 0.8527, 0.0805], ["Te", 0.1733, 0.5187, 0.01], ["Te", 0.1737, 0.5172, 0.1515], ["Mo", 0.5111, 0.3516, 0.08], ["Te", 0.1748, 0.0168, 0.0096], ["Te", 0.1699, 0.0127, 0.15], ["Mo", 0.6712, 0.6817, 0.0796], ["Te", 0.3405, 0.3506, 0.0131], ["Te", 0.3405, 0.3517, 0.1479], ["Mo", 0.8402, 0.0197, 0.0798], ["Te", 0.5068, 0.6847, 0.0106], ["Te", 0.508, 0.6847, 0.1502], ["Mo", 0.6716, 0.181, 0.0806], ["Te", 0.3398, 0.8513, 0.0144], ["Te", 0.3435, 0.8522, 0.1488], ["Mo", 0.84, 0.5202, 0.0807], ["Te", 0.5073, 0.1837, 0.0105], ["Te", 0.5086, 0.1866, 0.1505], ["Mo", 0.0091, 0.8497, 0.0792], ["Te", 0.6746, 0.5175, 0.0098], ["Te", 0.6724, 0.5183, 0.1499], ["Mo", 0.0115, 0.3522, 0.0803], ["Te", 0.675, 0.0187, 0.0097], ["Te", 0.6758, 0.0184, 0.1509], ["Mg", 0.05, 0.2089, 0.8902], ["O", 0.2003, 0.8445, 0.7215], ["O", 0.8315, 0.2399, 0.2932], ["N", 0.6096, 0.7961, 0.4093], ["O", 0.4515, 0.8205, 0.8951], ["O", 0.3356, 0.8541, 0.3567], ["O", 0.1208, 0.3025, 0.2942], ["O", 0.1982, 0.0569, 0.8034], ["Mg", 0.6533, 0.6504, 0.3881], ["O", 0.7176, 0.5374, 0.3721], ["Mg", 0.0716, 0.6463, 0.5794], ["Nb", 0.8682, 0.9025, 0.6974], ["Mg", 0.8968, 0.3368, 0.4243], ["O", 0.3514, 0.1436, 0.5437], ["O", 0.7267, 0.7701, 0.733], ["O", 0.2258, 0.81, 0.2722], ["O", 0.926, 0.2679, 0.9031], ["O", 0.151, 0.5364, 0.5512], ["Mg", 0.6503, 0.4179, 0.8097], ["O", 0.4971, 0.6366, 0.8706], ["Mg", 0.9484, 0.1879, 0.3317], ["N", 0.2944, 0.1458, 0.2632], ["Mg", 0.6864, 0.8471, 0.3288], ["Mg", 0.6286, 0.1575, 0.4383], ["O", 0.5843, 0.087, 0.7265], ["O", 0.4801, 0.87, 0.5634], ["Mg", 0.5591, 0.2352, 0.6972], ["Mg", 0.5353, 0.042, 0.586], ["O", 0.7714, 0.0121, 0.7152], ["Mg", 0.7543, 0.1449, 0.5228], ["O", 0.4443, 0.0812, 0.64], ["O", 0.0344, 0.6106, 0.661], ["O", 0.4044, 0.6051, 0.6002], ["O", 0.5684, 0.1148, 0.5135], ["Mg", 0.9334, 0.5112, 0.7777], ["Mg", 0.8551, 0.7275, 0.7966], ["Mg", 0.7965, 0.297, 0.6118], ["O", 0.6727, 0.5861, 0.6456], ["O", 0.0893, 0.0401, 0.5362], ["O", 0.3467, 0.3787, 0.5155], ["Mg", 0.93, 0.0256, 0.5125], ["N", 0.3355, 0.7155, 0.4873], ["Mg", 0.3917, 0.3437, 0.709], ["O", 0.3856, 0.9672, 0.801], ["O", 0.2774, 0.6204, 0.3477], ["N", 0.9474, 0.0538, 0.6408], ["Mg", 0.9478, 0.7789, 0.499], ["O", 0.5541, 0.8858, 0.3074], ["Mg", 0.1714, 0.5437, 0.4746], ["Nb", 0.7242, 0.9687, 0.4289], ["Nb", 0.3394, 0.5905, 0.7399], ["Mg", 0.4294, 0.8336, 0.8186], ["O", 0.9031, 0.0026, 0.4368], ["Mg", 0.2007, 0.9582, 0.2884], ["Mg", 0.0311, 0.3537, 0.5562], ["Nb", 0.0227, 0.9842, 0.8331], ["O", 0.7139, 0.3453, 0.4544], ["O", 0.5399, 0.3496, 0.3105], ["O", 0.6236, 0.6605, 0.3059], ["Mg", 0.604, 0.4209, 0.6099], ["O", 0.6768, 0.5973, 0.8091], ["Nb", 0.3412, 0.1476, 0.6148], ["Nb", 0.3526, 0.3577, 0.4393], ["O", 0.6061, 0.8866, 0.8015], ["N", 0.7997, 0.4813, 0.2636], ["Mg", 0.4457, 0.9218, 0.4902], ["O", 0.8201, 0.4268, 0.8386], ["O", 0.847, 0.3309, 0.54], ["Mg", 0.554, 0.6596, 0.6463], ["O", 0.1825, 0.0447, 0.6444], ["Mg", 0.1793, 0.0781, 0.7216], ["Mg", 0.6594, 0.0847, 0.3185], ["Mg", 0.6294, 0.5454, 0.4922], ["O", 0.0099, 0.2185, 0.508], ["O", 0.0467, 0.0998, 0.3564], ["O", 0.784, 0.1589, 0.4439], ["O", 0.6724, 0.8369, 0.625], ["Nb", 0.1835, 0.697, 0.3324], ["Mg", 0.3964, 0.0111, 0.3955], ["Nb", 0.339, 0.7001, 0.5624], ["O", 0.9348, 0.8128, 0.6534], ["Mg", 0.4654, 0.8157, 0.3772], ["Mg", 0.588, 0.915, 0.7276], ["Nb", 0.6908, 0.8192, 0.5501], ["O", 0.3053, 0.345, 0.3679], ["Nb", 0.8271, 0.4651, 0.508], ["O", 0.5116, 0.0798, 0.2711], ["Mg", 0.7761, 0.4745, 0.6955], ["N", 0.7313, 0.9635, 0.5098], ["O", 0.5186, 0.528, 0.4343], ["Mg", 0.2242, 0.7147, 0.679], ["O", 0.8871, 0.6261, 0.7453], ["O", 0.3151, 0.9618, 0.4614], ["O", 0.0567, 0.8892, 0.4393], ["O", 0.2169, 0.3665, 0.8915], ["Mg", 0.1931, 0.8879, 0.7949], ["O", 0.8744, 0.5624, 0.5713], ["O", 0.1882, 0.2431, 0.7073], ["O", 0.5666, 0.1719, 0.3679], ["O", 0.6363, 0.4191, 0.5361], ["O", 0.327, 0.6541, 0.8063], ["Mg", 0.3806, 0.1426, 0.8027], ["O", 0.0817, 0.6864, 0.3889], ["O", 0.8242, 0.7999, 0.3717], ["O", 0.0275, 0.4116, 0.8076], ["O", 0.2715, 0.477, 0.4393], ["Mg", 0.0121, 0.4419, 0.6835], ["O", 0.0499, 0.8852, 0.3252], ["O", 0.0272, 0.8259, 0.8288], ["O", 0.5465, 0.9722, 0.4238], ["Nb", 0.4515, 0.1778, 0.3043], ["Mg", 0.1667, 0.7947, 0.4566], ["O", 0.988, 0.265, 0.717], ["O", 0.9675, 0.3178, 0.6274], ["O", 0.374, 0.1585, 0.7259], ["O", 0.4155, 0.7681, 0.7134], ["O", 0.2517, 0.7517, 0.6064], ["O", 0.5767, 0.6644, 0.5199], ["Mg", 0.8836, 0.5903, 0.4007], ["Mg", 0.8249, 0.6811, 0.6034], ["O", 0.1664, 0.302, 0.598], ["O", 0.8535, 0.3814, 0.7251], ["O", 0.0849, 0.7607, 0.5232], ["O", 0.9735, 0.4983, 0.467], ["Mg", 0.2029, 0.4327, 0.3652], ["O", 0.999, 0.1422, 0.8173], ["Mg", 0.677, 0.5233, 0.3002], ["O", 0.0249, 0.315, 0.3888], ["Mg", 0.3474, 0.4256, 0.5869], ["O", 0.7691, 0.163, 0.8062], ["Mg", 0.0269, 0.9557, 0.6006], ["O", 0.7782, 0.0295, 0.354], ["O", 0.3167, 0.0767, 0.3488], ["Mg", 0.6389, 0.5819, 0.7308], ["O", 0.0601, 0.5417, 0.2928], ["N", 0.9881, 0.9593, 0.7456], ["O", 0.2875, 0.434, 0.7795], ["Mg", 0.8022, 0.013, 0.798], ["Mg", 0.3839, 0.993, 0.7145], ["Nb", 0.0573, 0.2248, 0.6566], ["O", 0.601, 0.4049, 0.733], ["O", 0.1941, 0.5392, 0.7032], ["O", 0.8351, 0.8784, 0.8312], ["O", 0.685, 0.3409, 0.6446], ["O", 0.711, 0.1179, 0.6026], ["N", 0.4151, 0.3211, 0.6306], ["Mg", 0.6468, 0.7458, 0.8197], ["Mg", 0.6144, 0.3589, 0.3914], ["O", 0.0572, 0.0514, 0.8981], ["O", 0.8183, 0.6102, 0.471], ["Nb", 0.9865, 0.928, 0.3809], ["N", 0.8453, 0.821, 0.5503], ["Nb", 0.89, 0.4157, 0.2999], ["O", 0.549, 0.2392, 0.8253], ["Mg", 0.5816, 0.1083, 0.8025], ["O", 0.467, 0.5575, 0.71], ["Mg", 0.5184, 0.25, 0.5066], ["Mg", 0.7664, 0.0212, 0.6363], ["O", 0.4643, 0.288, 0.4397], ["Mg", 0.2119, 0.0378, 0.4856], ["Nb", 0.8818, 0.3136, 0.8434], ["Mg", 0.4138, 0.8956, 0.2804], ["Mg", 0.3195, 0.5134, 0.848], ["Mg", 0.0411, 0.1909, 0.4316], ["Mg", 0.8, 0.1977, 0.7277], ["O", 0.8582, 0.4265, 0.3675], ["Mg", 0.0197, 0.7439, 0.6968], ["Mg", 0.1094, 0.2906, 0.7706], ["Mg", 0.172, 0.2258, 0.5276], ["Mg", 0.2089, 0.2079, 0.3197], ["Mg", 0.4484, 0.636, 0.4599], ["O", 0.2013, 0.1912, 0.453], ["H", 0.8487, 0.5361, 0.233], ["H", 0.3092, 0.1913, 0.2289], ["H", 0.1283, 0.3374, 0.2603], ["H", 0.5397, 0.6303, 0.2927], ["H", 0.2668, 0.3585, 0.9184], ["H", 0.4017, 0.8143, 0.9251], ["H", 0.5349, 0.5995, 0.8917], ["H", 0.4723, 0.7516, 0.8965]]}, "definitions": "The barrier for holes is the channel's valence edge less the insulator's, and that for electrons is the insulator's conduction edge less the channel's. By our own rule, the glass's valence edge passes over one filled level for every 20 anions, which in oxides usually puts it 0.2 to 0.7 eV under the highest, and with nitrogen can put it further. Its conduction edge passes over up to as many empty levels that are spread over fewer than ten atoms.", "run_times": ["r²SCAN and HSE06 on the channel in our DFT code, 2 runs (3 to 12 atoms): 17 to 235 s each on 16 vCPUs (AMD EPYC, Intel Xeon).", "melt, quench and vibrations of the glass with PET-MAD, 6 runs (123 atoms): 2,647 to 3,826 s each on 4 vCPUs (AMD EPYC).", "r²SCAN relaxation of the glass in our DFT code, 6 runs (123 atoms): 185 to 620 s each on 16 vCPUs (AMD EPYC).", "levels of the glass in our DFT code, once with HSE06 and twice with dielectric-dependent PBE0, 6 runs (123 atoms): 442 to 707 s each on 16 vCPUs (AMD EPYC, Intel Xeon).", "melt and quench of the film with PET-MAD, 16 runs (180 atoms): 2,513 to 4,135 s each on 4 vCPUs (AMD EPYC).", "relaxation of the sheet on the film with PET-MAD and D3, 16 runs (216 atoms): 531 to 1,102 s each on 4 vCPUs (AMD EPYC).", "r²SCAN+rVV10 relaxation of the stack in our DFT code, 16 runs (216 atoms): 117 to 343 s each on 16 vCPUs (AMD EPYC, Intel Xeon)."]}